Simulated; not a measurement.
{"formula": "LaRu2Al2B", "space_group": "P4/mmm", "property": "phonon spectrum", "method": {"name": "harmonic phonons by finite displacements in r²SCAN", "program": "The DFT code for the forces and phonopy 4.13 for the interpolation, with our own scripts for the force constants and sums", "known_error": "In our tests on crystals that r²SCAN makes metals without moments, the entropy at 298 K was typically 2% from the measured one and at worst 13% too low (13 crystals), the highest optical frequency at Γ, without any longitudinal shift, typically 4% and at worst 14% (14), and the zone's boundary wasn't tested."}, "notes": ["The force constants are from frozen waves at 8 distinct wavevectors, on a superlattice that is at least 11 Å across.", "The electrons are smeared by 0.15 eV, which weakens any anomaly that comes from the Fermi surface.", "The sums over the modes are given whether or not the crystal survives to each temperature, and leave out anharmonicity, thermal expansion and the electrons' part.", "The k-points can move a metal's low modes far: in our tests a denser mesh raised one by half in one metal, and made a large imaginary one real in another.", "An instability that the Fermi surface causes between the calculated wavevectors could be missed, as could a weak one to a uniform strain.", "The Debye temperature is that of a Debye spectrum with the same mean frequency, and can lie far from the usual one, which rests on the sound waves.", "The dispersion's lines are in the reciprocal axes of the conventional cell, and run from Γ up to the wave that doubles the primitive cell. A point with * is interpolated, which is least sure for the lowest branches, and can make a real mode imaginary."], "structure": {"cell": {"a": 4.213, "c": 5.68}, "sites": [["La", "1a", 0, 0, 0], ["Ru", "2e", 0, 0.5, 0.5], ["Al", "2h", 0.5, 0.5, 0.2498], ["B", "1b", 0, 0, 0.5]], "relaxed_in": "r²SCAN", "starting_structure": "a measured one from the Crystallography Open Database"}, "values": {"has_imaginary_modes": false, "highest_frequency_cm-1": 684, "optical_frequencies_at_gamma_cm-1": [99, 114, 114, 167, 180, 180, 291, 295, 295, 314, 314, 381, 381, 545, 545], "frequencies_at_zone_boundary_cm-1": {"A": [77, 77, 117, 124, 124, 127, 193, 204, 270, 284, 284, 291, 291, 297, 345, 422, 682, 682], "X": [79, 98, 115, 120, 136, 153, 155, 226, 228, 278, 280, 287, 296, 310, 353, 416, 537, 684], "Z": [82, 82, 93, 93, 120, 135, 157, 199, 199, 284, 284, 318, 318, 319, 346, 370, 546, 546], "M": [87, 95, 95, 130, 136, 136, 194, 219, 268, 270, 279, 279, 289, 289, 363, 436, 680, 680], "R": [104, 105, 110, 112, 130, 152, 177, 219, 226, 277, 283, 290, 310, 316, 327, 390, 539, 684]}, "dispersion_cm-1": {"(ζ, 0, 0)": {"ζ = 0": [0, 0, 0, 99, 114, 114, 167, 180, 180, 291, 295, 295, 314, 314, 381, 381, 545, 545], "ζ = 1/8*": [34, 39, 64, 98, 116, 124, 164, 178, 190, 289, 294, 296, 311, 313, 376, 387, 544, 567], "ζ = 1/4*": [64, 72, 98, 100, 124, 156, 157, 175, 212, 285, 291, 296, 303, 312, 365, 401, 541, 617], "ζ = 3/8*": [78, 92, 108, 112, 138, 145, 167, 199, 230, 280, 288, 289, 296, 311, 356, 412, 538, 665], "ζ = 1/2": [79, 98, 115, 120, 136, 153, 155, 226, 228, 278, 280, 287, 296, 310, 353, 416, 537, 684]}, "(ζ, ζ, 0)": {"ζ = 0": [0, 0, 0, 99, 114, 114, 167, 180, 180, 291, 295, 295, 314, 314, 381, 381, 545, 545], "ζ = 1/8*": [47, 54, 85, 98, 122, 131, 162, 188, 190, 287, 294, 295, 309, 312, 371, 393, 558, 572], "ζ = 1/4": [79, 81, 104, 110, 142, 149, 177, 195, 221, 279, 292, 294, 296, 303, 359, 417, 601, 626], "ζ = 3/8*": [85, 91, 102, 126, 139, 143, 192, 208, 256, 271, 284, 287, 289, 291, 360, 432, 655, 666], "ζ = 1/2": [87, 95, 95, 130, 136, 136, 194, 219, 268, 270, 279, 279, 289, 289, 363, 436, 680, 680]}, "(0, 0, ζ)": {"ζ = 0": [0, 0, 0, 99, 114, 114, 167, 180, 180, 291, 295, 295, 314, 314, 381, 381, 545, 545], "ζ = 1/8*": [26, 26, 43, 105, 113, 113, 166, 182, 182, 293, 294, 294, 314, 314, 377, 380, 545, 545], "ζ = 1/4*": [50, 50, 82, 109, 109, 119, 162, 189, 189, 290, 290, 301, 316, 316, 367, 376, 545, 545], "ζ = 3/8*": [70, 70, 101, 101, 109, 131, 159, 196, 196, 286, 286, 312, 317, 317, 354, 372, 546, 546], "ζ = 1/2": [82, 82, 93, 93, 120, 135, 157, 199, 199, 284, 284, 318, 318, 319, 346, 370, 546, 546]}}, "density_of_states": {"bin_width_cm-1": 40, "percent_of_modes": [0, 2, 19, 13, 8, 7, 3, 26, 5, 3, 3, 0, 0, 3, 2, 2, 3, 1]}, "mean_frequency_cm-1": 262, "mean_frequency_by_element_cm-1": {"La": 106, "Ru": 186, "Al": 284, "B": 530}, "debye_temperature_of_the_mean_frequency_K": 503, "widest_gap_cm-1": 101, "branch_groups": [{"branches": 14, "range_cm-1": [0, 319], "kinetic_energy_percent": {"Ru": 41, "Al": 37, "La": 21}}, {"branches": 2, "range_cm-1": [327, 436], "kinetic_energy_percent": {"B": 48, "Al": 43}}, {"branches": 2, "range_cm-1": [537, 684], "kinetic_energy_percent": {"B": 96}}], "zero_point_energy_meV_per_atom": 48.8, "vibrational_free_energy_meV_per_atom": {"50 K": 49, "100 K": 46, "200 K": 33, "298 K": 11, "600 K": -96, "1000 K": -295}, "vibrational_entropy_J_per_K_mol_atoms": {"50 K": 1.8, "100 K": 7.1, "200 K": 17.4, "298 K": 25.4, "600 K": 41.4, "1000 K": 53.8}, "isochoric_heat_capacity_J_per_K_mol_atoms": {"50 K": 4.4, "100 K": 11.1, "200 K": 18.4, "298 K": 21.3, "600 K": 23.9, "1000 K": 24.6}, "isochoric_specific_heat_at_298_K_J_per_g_K": 0.316, "mean_on_site_force_constant_N_per_m": {"La": 108, "Ru": 241, "Al": 133, "B": 189}, "rms_displacement_along_one_axis_at_298_K_Å": {"La": 0.075, "Ru": 0.059, "Al": 0.072, "B": 0.074}, "rms_displacement_along_one_axis_at_0_K_Å": {"La": 0.035, "Ru": 0.032, "Al": 0.049, "B": 0.058}, "rms_displacement_by_axis_at_298_K_Å": {"La": {"c": 0.075, "perpendicular to c": 0.075}, "Ru": {"c": 0.071, "perpendicular to c": 0.052}, "Al": {"c": 0.07, "perpendicular to c": 0.074}, "B": {"c": 0.09, "perpendicular to c": 0.065}}}, "ground_state": {"method": "r²SCAN", "program": "dft", "energy_above_hull_meV_per_atom": 0, "magnetic_order": "none"}, "notes_on_the_results": {"notes": ["The zone's boundary is listed only where a wave doubles the cell. The softest mode there has 61% of its kinetic energy on La, 28% on Ru and 11% on Al. La moves furthest."]}, "run_times": {"this_property": ["r²SCAN single point (6 atoms, 864 k-points): 10 s on 4 vCPUs (Intel Xeon).", "r²SCAN single point, 28 runs: from 12 s (6 atoms, 864 k-points) to 2.4 min (24 atoms, 216 k-points) on 16 vCPUs, summing to 21 min.", "phonopy, phonon spectrum and thermal properties from given force constants (6 atoms): 1 s on 4 vCPUs (AMD EPYC).", "phonopy, phonon density of states from given force constants (6 atoms): 1 s on 4 vCPUs (AMD EPYC).", "phonopy, phonon dispersion from given force constants (6 atoms): 1 s on 4 vCPUs (AMD EPYC).", "Together these used 5.7 vCPU-hours."]}}